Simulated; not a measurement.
{"formula": "PbInS2Cl", "space_group": "P2_1/m", "property": "spin–orbit splittings at the band edges", "method": {"name": "r²SCAN with spin–orbit coupling", "program": "dft", "known_error": "In our tests on 11 semiconductors with no atom heavier than tellurium, r²SCAN's split-off energies were typically 5% under the measured ones (in Carrier and Wei, arXiv:cond-mat/0403409), while its gaps are usually too narrow, and its spin splittings have had only one test against measurement (Sakano et al., arXiv:1205.3005)."}, "notes": ["The bands, and so the gap, were made self-consistent with spin–orbit coupling, with no atom moved.", "The crystal has an inversion, which with time reversal keeps every level twofold, so no band's spins are split.", "Coordinates of k are in the reciprocal axes of the conventional cell."], "caution": "The crystal's structure or ground state is in some doubt; see the notes after the results.", "structure": {"cell": {"a": 6.105, "b": 5.533, "c": 8, "beta": 83.14}, "sites": [["Pb", "2e", 0.2611, 0.25, 0.0897], ["In", "2e", 0.0853, 0.25, 0.6429], ["S", "2e", 0.885, 0.25, 0.9281], ["S", "2e", 0.9447, 0.25, 0.3694], ["Cl", "2e", 0.4703, 0.25, 0.6902]], "relaxed_in": "r²SCAN+rVV10", "starting_structure": "a calculated one from the Alexandria database"}, "values": {"r²SCAN_gap_without_the_coupling_eV": 1.81, "r²SCAN_gap_with_the_coupling_eV": 1.75, "valence_top_at": "near k = (0, 0.36, 0.5)", "conduction_bottom_at": "near k = (0.28, 0, −0.06)", "valence_spin_splitting_meV": 0, "valence_spin_splitting_coefficient_α_eV_Å": 0, "conduction_spin_splitting_meV": 0, "conduction_spin_splitting_coefficient_α_eV_Å": 0}, "ground_state": {"method": "r²SCAN+rVV10", "program": "dft", "energy_above_hull_meV_per_atom": 99, "magnetic_order": "none"}, "notes_on_the_results": {"notes": ["Without the coupling, neither edge is a threefold level that lies clear of the other bands, so no split-off energy is given.", "The remaining notes are on the crystal's structure and ground state.", "The crystal's relaxation moved far from the starting structure.", "Spin–orbit coupling narrows the gap in r²SCAN+rVV10 little, if at all. In our tests on such compounds of Pb, Bi or Po, that gap was typically 20 to 30% narrower than HSE06's, which may itself be too wide."]}, "run_times": {"this_property": ["r²SCAN single point, 2 runs (10 atoms): 9 s (36 k-points) and 20 s (150 k-points) on 4 vCPUs (Intel Xeon).", "r²SCAN single point with band energies (10 atoms, 36 k-points, bands at 97 k-points): 12 s on 16 vCPUs (Intel Xeon).", "r²SCAN single point with band energies, 2 runs (10 atoms, 36 k-points): 13 s (bands at 29 k-points) and 13 s (bands at 20 k-points) on 4 vCPUs (Intel Xeon).", "r²SCAN+SOC single point with band energies (10 atoms, 36 k-points, with a search for the band edges over many further k-points): 5 s on 16 vCPUs (AMD EPYC).", "Together these used 8.2 vCPU-minutes."]}}